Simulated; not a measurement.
{"formula": "Ho3Rh9Sn3Si2", "space_group": "P-62m", "property": "plasma frequency and Fermi velocity", "method": {"name": "r²SCAN", "program": "Our DFT code and BoltzTraP2 26.3.1", "known_error": "In our tests on 28 metals, its plasma frequencies missed the measured ones by 13% in the median and were mostly too high, most of all in the magnets Fe and FeSn, at 1.7 and 2.6 times the measured."}, "notes": ["BoltzTraP2 interpolated the bands from 196 irreducible k-points. The sums over the Fermi surface are at 300 K, without spin–orbit coupling. The plasma frequency is Drude's, unscreened. All electrons are taken to have one mean free path λ, which isn't calculated. Correlations that make electrons heavier are left out.", "The remaining notes are on the crystal's structure and ground state.", "Ho is calculated as trivalent, with its 4f electrons held in the core, so their moment and levels are left out. Its PAW file is pslibrary's, regenerated with an added f projector that was set by agreement with VASP.", "The ground state's values with spin–orbit coupling are our DFT code's without it, plus the changes that VASP finds in r²SCAN, since our DFT code can't add it with our PAW files that hold 4f electrons in the core."], "values": {"plasma_frequency_eV": 2.41, "rms_fermi_velocity_1e5_m_per_s": 4.51, "resistivity_times_mean_free_path_1e-16_ohm_m2": 42.1, "lowest_plasma_frequency_eV": 1.34, "highest_plasma_frequency_eV": 3.71, "resistivity_times_mean_free_path_along_best_axis_1e-16_ohm_m2": 18.7, "resistivity_times_mean_free_path_along_worst_axis_1e-16_ohm_m2": 112}, "structure": {"cell": {"a": 9.721, "c": 3.476}, "sites": [["Ho", "3f", 0.3991, 0, 0], ["Rh", "3g", 0.1651, 0, 0.5], ["Rh", "6k", 0.1843, 0.7015, 0.5], ["Sn", "3f", 0.7598, 0, 0], ["Si", "2c", "1/3", "2/3", 0]], "relaxed_in": "r²SCAN", "starting_structure": "a calculated one from the Materials Project"}, "ground_state": {"method": "r²SCAN", "program": "our DFT code", "energy_above_hull_meV_per_atom": 0, "magnetic_order_without_4f_moments": "none"}, "notes_on_the_results": {"notes": ["The plasma frequency is 1.34 eV in the ab plane and 3.71 along c, with a root mean square of 2.41. On their own k-mesh, these sums have 0.18 states per eV and atom at the Fermi level.", "The resistivity times λ is 112 × 10⁻¹⁶ Ω m² in the ab plane and 18.7 along c, with a harmonic mean of 42.1."]}, "run_times": {"this_property": ["Our DFT code, r²SCAN single point with band energies, 5 runs (17 atoms, 176 k-points): from 15 s (bands at 35 k-points) to 69 s (bands at 320 k-points) on 16 vCPUs (AMD EPYC), summing to 3.6 min.", "BoltzTraP2, band interpolation and Boltzmann transport, 3 runs (17 atoms): from 3 s (9 bands, 35 irreducible k-points) to 4 s (11 bands, 196 irreducible k-points) on 4 vCPUs (AMD EPYC), summing to 10 s.", "Together these used 59 vCPU-minutes."]}}